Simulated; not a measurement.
{"formula": "Sc2GeO5", "space_group": "C2/c", "property": "phonon spectrum", "method": {"name": "harmonic phonons by finite displacements in r²SCAN", "program": "The DFT code for the forces and phonopy 4.13 for the interpolation, with our own scripts for the force constants and sums", "known_error": "In our tests of r²SCAN on insulators without moments, the highest optical frequency at Γ, without any longitudinal shift, was typically 1.3% from the measured one (91 crystals) and the entropy at 298 K 1.2% (62), with nine in ten within about 6 and 4%, but one soft polar mode was 30% too low."}, "notes": ["The force constants are from frozen waves at 6 distinct wavevectors, on a superlattice that is at least 15 Å across.", "The LO–TO splitting is from Born charges and ε∞ found by perturbation theory with r²SCAN.", "The optical frequencies at Γ are without the shift of the longitudinal modes.", "The sums over the modes are given whether or not the crystal survives to each temperature, and leave out anharmonicity and thermal expansion.", "An instability between the calculated wavevectors could be missed, as could a weak one to a uniform strain.", "The Debye temperature is that of a Debye spectrum with the same mean frequency, and can lie far from the usual one, which rests on the sound waves.", "The dispersion's lines are in the reciprocal axes of the conventional cell, and run from Γ up to the wave that doubles the primitive cell. A point with * is interpolated, which is least sure for the lowest branches, and can make a real mode imaginary. At ζ = 0 the longitudinal modes have their shift for that direction. Only the lowest and the highest modes are listed, and … stands for the rest.", "Wavevectors q are in the reciprocal axes of the conventional cell.", "The remaining notes are on the crystal's structure and ground state.", "The gap in r²SCAN is typically 20 to 30% too narrow, by our tests."], "caution": "The crystal's structure or ground state is in some doubt; see the notes after the results.", "structure": {"cell": {"a": 10.918, "b": 10.491, "c": 10.655, "beta": 93.48}, "sites": [["Sc", "8f", 0.0113, 0.1405, 0.4299], ["Sc", "8f", 0.1548, 0.3512, 0.9382], ["Sc", "8f", 0.1767, 0.3152, 0.2454], ["Ge", "4e", 0, 0.8564, 0.25], ["Ge", "8f", 0.1674, 0.3938, 0.544], ["O", "4e", 0, 0.237, 0.25], ["O", "8f", 0.0128, 0.0482, 0.6149], ["O", "8f", 0.0319, 0.3065, 0.5466], ["O", "8f", 0.1366, 0.2305, 0.7805], ["O", "8f", 0.1537, 0.4557, 0.1135], ["O", "8f", 0.1663, 0.2026, 0.075], ["O", "8f", 0.1761, 0.4536, 0.3881], ["O", "8f", 0.1971, 0.1775, 0.3962]], "relaxed_in": "r²SCAN", "starting_structure": "a calculated one from the Materials Project"}, "values": {"has_imaginary_modes": false, "highest_frequency_cm-1": 870, "optical_frequencies_at_gamma_cm-1": [99, 106, 117, 125, 133, 134, 136, 140, 152, 154, 158, 158, 162, 168, 172, 173, 176, 181, 181, 182, 191, 191, 191, 195, 200, 201, 204, 208, 210, 213, 220, 224, 228, 229, 230, 233, 240, 245, 246, 252, 253, 253, 256, 263, 271, 277, 285, 287, 292, 293, 294, 296, 297, 310, 316, 319, 321, 323, 325, 326, 336, 339, 342, 346, 348, 348, 355, 360, 362, 364, 365, 375, 376, 376, 380, 380, 386, 386, 388, 391, 396, 396, 400, 408, 409, 414, 416, 419, 424, 424, 425, 435, 436, 436, 443, 452, 455, 455, 457, 466, 467, 476, 487, 489, 490, 501, 511, 524, 535, 548, 549, 556, 570, 600, 611, 634, 636, 668, 669, 691, 696, 708, 742, 742, 748, 752, 766, 775, 780, 788, 791, 798, 799, 806, 807, 816, 819, 835, 836, 846, 848], "highest_longitudinal_frequency_at_gamma_cm-1": 870, "frequencies_at_zone_boundary_cm-1": {"q = (0, 0, 1/2)": [62, 62, 67, 67, 115, 115, 123, 123, 131, 131, 137, 137, 152, 152, 162, 162, 170, 170, 174, 174, 183, 183, 187, 187, 189, 189, 204, 204, 206, 206, 210, 210, 221, 221, 226, 226, 231, 231, 237, 237, 241, 241, 246, 246, 252, 252, 280, 280, 283, 283, 288, 288, 290, 290, 300, 300, 314, 314, 315, 315, 326, 326, 336, 336, 340, 340, 348, 348, 356, 356, 365, 365, 370, 370, 374, 374, 381, 381, 382, 382, 388, 388, 395, 395, 397, 397, 407, 407, 420, 420, 421, 421, 428, 428, 442, 442, 450, 450, 454, 454, 461, 461, 479, 479, 482, 482, 496, 496, 510, 510, 538, 538, 552, 552, 565, 565, 606, 606, 634, 634, 682, 682, 690, 690, 738, 738, 748, 748, 770, 770, 780, 780, 797, 797, 799, 799, 805, 805, 819, 819, 842, 842, 846, 846], "q = (1, 0, 0)": [72, 92, 99, 104, 105, 112, 126, 127, 130, 135, 139, 141, 142, 149, 150, 151, 152, 160, 162, 162, 173, 179, 182, 184, 186, 189, 189, 191, 200, 200, 207, 213, 215, 217, 225, 229, 232, 236, 239, 245, 248, 253, 256, 259, 264, 266, 271, 274, 283, 284, 286, 294, 296, 299, 302, 308, 313, 320, 321, 326, 329, 331, 331, 334, 339, 342, 344, 344, 345, 349, 355, 356, 359, 366, 370, 373, 373, 379, 379, 387, 388, 389, 395, 401, 402, 403, 405, 410, 413, 414, 415, 420, 421, 424, 425, 432, 433, 434, 441, 443, 452, 458, 467, 469, 472, 483, 490, 493, 503, 520, 539, 539, 550, 572, 593, 597, 616, 617, 641, 648, 668, 670, 699, 708, 709, 717, 747, 752, 758, 763, 771, 776, 780, 791, 804, 816, 816, 825, 829, 832, 834, 841, 844, 857], "q = (1/2, 1/2, 0)": [85, 90, 90, 92, 113, 116, 124, 126, 129, 129, 136, 145, 146, 149, 153, 158, 162, 166, 166, 176, 178, 182, 184, 187, 188, 189, 198, 200, 204, 206, 213, 213, 215, 221, 222, 222, 226, 231, 234, 240, 248, 256, 258, 260, 260, 264, 264, 275, 275, 281, 283, 287, 292, 294, 301, 302, 308, 310, 312, 316, 319, 322, 326, 327, 335, 342, 343, 344, 352, 353, 354, 355, 358, 359, 367, 378, 383, 384, 385, 387, 392, 393, 397, 398, 402, 405, 410, 413, 414, 423, 423, 426, 427, 427, 429, 436, 438, 446, 450, 454, 454, 456, 461, 466, 476, 482, 487, 491, 514, 518, 536, 538, 553, 560, 571, 576, 633, 634, 640, 647, 669, 669, 697, 704, 716, 730, 745, 752, 756, 768, 777, 778, 780, 786, 805, 811, 811, 814, 828, 832, 834, 840, 845, 869], "q = (1/2, 1/2, 1/2)": [92, 96, 102, 105, 107, 108, 110, 115, 129, 130, 137, 138, 149, 151, 151, 163, 165, 171, 172, 176, 180, 181, 182, 187, 195, 199, 204, 205, 207, 209, 210, 212, 213, 218, 221, 223, 228, 229, 230, 241, 241, 247, 248, 249, 258, 268, 269, 280, 280, 282, 287, 287, 293, 295, 300, 307, 308, 311, 313, 315, 318, 320, 324, 327, 328, 338, 340, 346, 351, 352, 353, 358, 368, 369, 375, 376, 378, 386, 387, 387, 389, 391, 395, 400, 404, 407, 411, 415, 416, 419, 421, 424, 428, 429, 432, 434, 435, 441, 445, 451, 457, 460, 467, 468, 481, 483, 484, 493, 512, 519, 530, 540, 551, 560, 574, 574, 629, 630, 632, 648, 684, 685, 688, 699, 723, 723, 748, 753, 758, 768, 773, 777, 781, 797, 800, 802, 810, 816, 824, 827, 836, 844, 853, 859], "q = (1, 0, 1/2)": [95, 95, 103, 103, 106, 106, 126, 126, 133, 133, 135, 135, 148, 148, 150, 150, 157, 157, 167, 167, 171, 171, 181, 181, 185, 185, 191, 191, 205, 205, 213, 213, 216, 216, 220, 220, 234, 234, 243, 243, 252, 252, 259, 259, 264, 264, 275, 275, 286, 286, 291, 291, 296, 296, 298, 298, 313, 313, 316, 316, 330, 330, 337, 337, 340, 340, 347, 347, 349, 349, 359, 359, 365, 365, 373, 373, 379, 379, 381, 381, 392, 392, 396, 396, 398, 398, 406, 406, 410, 410, 420, 420, 423, 423, 426, 426, 433, 433, 446, 446, 457, 457, 465, 465, 481, 481, 487, 487, 514, 514, 541, 541, 568, 568, 580, 580, 618, 618, 645, 645, 685, 685, 692, 692, 713, 713, 751, 751, 761, 761, 769, 769, 794, 794, 805, 805, 818, 818, 829, 829, 838, 838, 851, 851]}, "dispersion_cm-1": {"(ζ, 0, 0)": {"ζ = 0": [0, 0, 0, 99, 106, 117, 125, 133, 134, 136, 140, 152, 154, 158, 158, 162, 168, 172, "…", 832, 836, 847, 848, 869], "ζ = 1/2*": [44, 59, 107, 112, 115, 121, 123, 125, 133, 136, 138, 139, 140, 143, 155, "…", 832, 835, 842, 856, 861], "ζ = 1": [72, 92, 99, 104, 105, 112, 126, 127, 130, 135, 139, 141, 142, 149, 150, "…", 832, 834, 841, 844, 857]}, "(0, ζ, 0)": {"ζ = 0": [0, 0, 0, 99, 106, 117, 125, 133, 134, 136, 140, 152, 154, 158, 158, 162, 168, "…", 829, 835, 836, 848, 870], "ζ = 1/2*": [60, 68, 101, 107, 113, 116, 119, 120, 122, 128, 128, 139, 151, 152, 159, "…", 831, 832, 836, 846, 866], "ζ = 1": [72, 92, 99, 104, 105, 112, 126, 127, 130, 135, 139, 141, 142, 149, 150, "…", 832, 834, 841, 844, 857]}, "(0, 0, ζ)": {"ζ = 0": [0, 0, 0, 99, 106, 117, 125, 133, 134, 136, 140, 153, 154, 158, 158, 162, 168, 172, "…", 819, 836, 843, 847, 848], "ζ = 1/4*": [32, 34, 61, 89, 92, 122, 122, 131, 135, 136, 136, 148, 150, 160, 164, "…", 819, 838, 844, 845, 847], "ζ = 1/2": [62, 62, 67, 67, 115, 115, 123, 123, 131, 131, 137, 137, 152, 152, 162, 162, 170, 170, 174, 174, 183, 183, 187, 187, 189, 189, 204, 204, 206, 206, "…", 799, 799, 805, 805, 819, 819, 842, 842, 846, 846]}}, "density_of_states": {"bin_width_cm-1": 50, "percent_of_modes": [0, 2, 7, 10, 10, 9, 10, 11, 10, 6, 3, 3, 3, 3, 2, 5, 6, 1]}, "mean_frequency_cm-1": 397, "mean_frequency_by_element_cm-1": {"Sc": 291, "Ge": 299, "O": 459}, "debye_temperature_of_the_mean_frequency_K": 762, "widest_gap_cm-1": 0, "zero_point_energy_meV_per_atom": 73.9, "vibrational_free_energy_meV_per_atom": {"50 K": 74, "100 K": 73, "200 K": 66, "298 K": 52, "600 K": -24, "1000 K": -180}, "vibrational_entropy_J_per_K_mol_atoms": {"50 K": 0.6, "100 K": 3.1, "200 K": 10.1, "298 K": 16.6, "600 K": 31.1, "1000 K": 43.2}, "isochoric_heat_capacity_J_per_K_mol_atoms": {"50 K": 1.7, "100 K": 6.3, "200 K": 14.0, "298 K": 18.2, "600 K": 22.8, "1000 K": 24.1}, "isochoric_specific_heat_at_298_K_J_per_g_K": 0.601, "mean_on_site_force_constant_N_per_m": {"Sc": 265, "Ge": 571, "O": 243}, "rms_displacement_along_one_axis_at_298_K_Å": {"Sc": 0.065, "Ge": 0.062, "O": 0.081}, "rms_displacement_along_one_axis_at_0_K_Å": {"Sc": 0.04, "Ge": 0.034, "O": 0.055}, "rms_displacement_by_axis_at_298_K_Å": {"Sc": {"a": 0.064, "b": 0.066, "c": 0.065}, "Ge": {"a": 0.06, "b": 0.062, "c": 0.064}, "O": {"a": 0.085, "b": 0.079, "c": 0.077}}}, "ground_state": {"method": "r²SCAN", "program": "dft", "energy_above_hull_meV_per_atom": 0, "magnetic_order": "none"}, "notes_on_the_results": {"notes": ["The zone's boundary is listed only where a wave doubles the cell. The softest mode there has 36% of its kinetic energy on Sc, 32% on O and 31% on Ge, and moves the atoms mostly along a.", "The spectrum has no gap wider than 6 cm⁻¹.", "The remaining notes are on the crystal's structure and ground state.", "Learned potentials relaxed some other structures of this formula and put them higher, and DFT didn't calculate them, so one may still be lower."]}, "run_times": {"this_property": ["r²SCAN single point, 328 runs: from 21 s (48 atoms, 32 k-points) to 2.9 min (96 atoms, 16 k-points) on 16 vCPUs (AMD EPYC), summing to 5.8 h.", "r²SCAN DFPT permittivity and Born charges with their ground state (48 atoms, 18 k-points, further k-points of its own for the field's response): 35 s on 16 vCPUs (AMD EPYC).", "phonopy, phonon spectrum and thermal properties from given force constants (48 atoms): 17 s on 4 vCPUs (AMD EPYC).", "phonopy, phonon density of states from given force constants (48 atoms): 6 s on 4 vCPUs (AMD EPYC).", "phonopy, phonon dispersion from given force constants (48 atoms): 3 s on 4 vCPUs (AMD EPYC).", "Together these used 94 vCPU-hours."]}}